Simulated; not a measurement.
{"subject": "A step of wet etching: the Si–H bond of Si(SiH₃)₃–H, attacked in water by HF, with 2 further water molecules", "context": "The cluster is a free molecule that stands for one site of silicon, with no lattice to hold it. The etchant is met in dilute HF. Clusters and etchants are crossed systematically, so this needn't be a workable etch, and one step's rate isn't a film's etch rate.", "cluster_smiles": "[SiH3][Si:1]([SiH3])([SiH3])[H:2]", "etchant_smiles": "[FH:3]", "numbered_atoms": "1 is the centre, 2 leaves it, and 3 or an atom like it attacks. Protons on N, O, S and halogens are free to move, so the names are of the starting forms.", "total_charge": 0, "method": {"search": "A learned potential (OrbMol-v2), with a correction for the solvent that we fitted to DFT, searched at random for the complexes, intermediates and saddles, with protons passing directly or by way of the other molecules. It kept only paths on which the named etchant breaks the named bond, though a water may bind the centre too, and which leave the cluster's other bonds whole. So an attack by another of the molecules, on another bond or on a capping group may be faster. Most of that search ran on a quicker network that we taught to copy the potential, which then refined the lowest. All structures are closed shells, so no path by way of radicals, or of the solid's own electrons and holes, was searched.", "structures_and_vibrations": "B3LYP-D4 in PySCF, in a C-PCM continuum of water with SMD's radii (but at least 2 Å for metals), then converged the lowest candidates, followed each saddle downhill to both its ends by relaxations in short steps, and gave the vibrations, by differences of its forces. Its basis is def2-SVP on H to F, and def2-TZVP on heavier atoms without the main groups' f functions, with diffuse functions on N, chalcogens and halogens. Every structure, vibration and energy here is from DFT or beyond. ", "energies": "Final energies are single points by PySCF, in the def2-TZVPD basis with density fitting, in SMD's continuum of water at 25 °C, with SMD18's radii for Br and I and at least 2 Å for each metal. Elements past Kr have def2's scalar-relativistic core potentials, and there is no other relativity, no spin–orbit coupling and no counterpoise correction. The second continuum is C-PCM, with 1.2 times the van der Waals radii (1.32 Å for H, and at least 2.4 Å for metals) and no surface tensions. The values in a vacuum are on the same structures. There most ions with two or more negative charges don't bind their last electrons, which only the basis holds in. CCSD(T) is a composite estimate of its basis limit in a vacuum, with ωB97M-V's solvation energy added: Hartree–Fock in quadruple zeta, MP2's correlation extrapolated from triple and quadruple zeta (both by PySCF), and Psi4's DLPNO-CCSD(T) less its local MP2 in triple zeta, with its normal cut-offs, but for a tight one on pairs and looser ones on triples. The bases are jun-cc-pV(n+d)Z for H, B to F and Al to Cl, cc-pwCVnZ for the d block, and aug-cc-pwCVnZ less its highest diffuse shell for the heavier p block, with core potentials from Cu on. The d block's outer cores and the heavier p block's d shells are correlated, and other cores are frozen. On 14 small reactions of ours, the local approximation was 0.014 eV (0.6% of their mean size) from canonical CCSD(T) on average, and at most 0.04 eV (3%), and bound every complex a little too weakly.", "charges_and_bond_orders": "Charges, Wiberg's bond orders (both in intrinsic atomic orbitals) and frontier levels are ωB97M-V's in SMD. Atoms are numbered by their lines in that point's own structure, and angles are in degrees.", "free_energies": "A free energy adds to each method's energy the zero-point and thermal terms of a rigid rotor and harmonic oscillator, with Grimme's free-rotor entropy for soft modes, at 1 mol/L. Each state is the lowest arrangement that was found for it, with no symmetry number or entropy of conformers, so values are for one bond. Changes of conformer and of hydrogen bonds, the moves of protons away from an intermediate's centre or within the reactants' and products' complexes, and a metal's uptake of water are all taken to be fast.", "barriers_and_rates": "The barrier is the largest rise in free energy along the path, from the separate reactants, their complex, or any intermediate that is reached before that rise's top. B3LYP-D4, with estimated thermal terms, judges which minima off the path are so reached. But where such a minimum seemed deep enough to raise the barrier, and its way in lay within about 30 kJ/mol of that top, ωB97M-V at 25 °C settles it for all methods. Every method's barrier is along the path that is lowest by ωB97M-V, which needn't be its own lowest. Rates are Eyring's, with no tunnelling or recrossing. The continuum is that of pure water at 25 °C at every temperature, which is a rough stand-in for a hot or concentrated bath, and its own entropy is counted in the energy. Bringing molecules together costs a gas's entropy here, so a barrier from the separate reactants probably grows too fast with temperature, by roughly 15 kJ/mol in 100 K, and these rates give no reliable activation energy."}, "known_errors": "These calculations missed their check against measurements, in every method. On 31 measured rates of molecules in water, ωB97M-V's barriers are 13 kJ/mol (17%) off on average, which is over a hundredfold in rate. It orders 49 of 53 clearly different pairs of molecules' rates rightly, but its differences are about as far off as the measured ones are large. Against 19 etch rates of Si, Ge and their compounds, each taken as one site's barrier, it's 27 kJ/mol (30%) off, and orders only 16 of 21 clear pairs rightly, so it doesn't predict selectivities. Its 22 activation energies are 30 kJ/mol (51%) too low on average. No molecule tested an oxidation, fluoride's attack on Si, or any bond of Si or Ge but Si–O, and nothing tested HfO₂, ZrO₂, a low-k film or any III–V compound but AlN. For Si–Si and Si–H bonds, ωB97M-V's barriers are 4 kJ/mol (5%) off on average against five etch rates of silicon, in baths with no oxidant. In our own tests, three new searches in place of the one, with an earlier and less thorough way of following them up, moved 102 barriers by 4 kJ/mol (6%) on average, 13 of them by over 10, and by at most 26. Converging and vibrating the structures again in a triple-zeta basis on every atom moved 21 smaller cases' barriers by 1.2 kJ/mol (1.4%) on average, and by at most 4. The forces leave out the grid's response. Adding it, on a finer grid, moved 34 structures' free energies by 0.3 kJ/mol on average (0.4% of a typical barrier), and by at most 3.", "separate_reactants": {"about": "The zero of every level is the cluster alone at 1 mol/L, and the etchant together with its waters at 1 mol/L, each in the continuum.", "cluster": {"centre": "Si2", "centre's_charge": -0.0, "centre's_neighbours": [{"atoms": "Si2–H8", "group": "H, which leaves", "length_ang": 1.491, "bond_order": 0.96, "charge": -0.09}, {"atoms": "Si2–Si1", "group": "SiH₃", "length_ang": 2.346, "bond_order": 1.0, "charge": 0.41, "angle_from_the_leaving_atom": 109}, {"atoms": "Si2–Si3", "group": "SiH₃", "length_ang": 2.346, "bond_order": 1.0, "charge": 0.41, "angle_from_the_leaving_atom": 109}, {"atoms": "Si2–Si4", "group": "SiH₃", "length_ang": 2.346, "bond_order": 1.0, "charge": 0.41, "angle_from_the_leaving_atom": 109}], "highest_filled_eV": -9.767, "lowest_empty_eV": 1.078}, "etchant_with_its_waters": {"molecules": "HF + 2 H₂O", "highest_filled_eV": -11.916}}, "mechanism": "associative: the centre takes a new group, and the bond breaks afterwards", "lowest_path_found": [{"point": "the reactants' complex", "molecules": "Si₄H₁₀ + HF + 2 H₂O", "free_energy_at_25_C_kJ_per_mol": {"ωB97M-V": 30.8, "PBE0-D3(BJ)": 30.1, "r²SCAN-D4": 30.2, "LC-ωPBE-D3(BJ)": 29.8, "CCSD(T)": 33.6, "ωB97M-V in C-PCM": 37.9}, "energy_without_thermal_terms_by_ωB97M-V_kJ_per_mol": -18.1, "centre": "Si2", "centre's_charge": -0.01, "centre's_neighbours": [{"atoms": "Si2–H5", "group": "H, which leaves", "length_ang": 1.489, "bond_order": 0.96, "charge": -0.09}, {"atoms": "Si2–Si1", "group": "SiH₃", "length_ang": 2.346, "bond_order": 1.0, "charge": 0.42, "angle_from_the_leaving_atom": 109}, {"atoms": "Si2–Si3", "group": "SiH₃", "length_ang": 2.347, "bond_order": 1.0, "charge": 0.41, "angle_from_the_leaving_atom": 110}, {"atoms": "Si2–Si4", "group": "SiH₃", "length_ang": 2.346, "bond_order": 1.0, "charge": 0.4, "angle_from_the_leaving_atom": 109}]}, {"point": "saddle 1", "what": "Between the two ends of its descents, Si2–F6 forms, H21 moves from F6 to O8 and H22 moves from O8 to O7.", "unstable_mode_per_cm": "82i", "that_mode_mostly_changes": ["F6–H21"], "free_energy_at_25_C_kJ_per_mol": {"ωB97M-V": 113.2, "PBE0-D3(BJ)": 115.0, "r²SCAN-D4": 110.0, "LC-ωPBE-D3(BJ)": 123.0, "CCSD(T)": 134.1, "ωB97M-V in C-PCM": 138.2}, "energy_without_thermal_terms_by_ωB97M-V_kJ_per_mol": 61.8, "note": "By ωB97M-V, with the thermal terms, it lies under a neighbouring minimum, and so is no barrier from that side.", "centre": "Si2", "centre's_charge": 0.42, "centre's_neighbours": [{"atoms": "Si2–H5", "group": "H, which leaves", "length_ang": 1.501, "bond_order": 0.87, "charge": -0.17}, {"atoms": "Si2–Si1", "group": "SiH₃", "length_ang": 2.518, "bond_order": 0.74, "charge": 0.15, "angle_from_the_leaving_atom": 83}, {"atoms": "Si2–Si3", "group": "SiH₃", "length_ang": 2.346, "bond_order": 0.96, "charge": 0.33, "angle_from_the_leaving_atom": 122}, {"atoms": "Si2–Si4", "group": "SiH₃", "length_ang": 2.337, "bond_order": 0.97, "charge": 0.36, "angle_from_the_leaving_atom": 120}, {"atoms": "Si2–F6", "group": "F", "length_ang": 1.797, "bond_order": 0.33, "charge": -0.7, "hydrogen_bonds_accepted": 0, "angle_from_the_leaving_atom": 88}], "other_changing_bonds": [{"atoms": "F6–H21", "length_ang": 2.455, "bond_order": 0}, {"atoms": "O7–H22", "length_ang": 1.111, "bond_order": 0.52}, {"atoms": "O8–H22", "length_ang": 1.341, "bond_order": 0.31}], "other_imaginary_modes_counted_as_real_per_cm": ["12i"]}, {"point": "intermediate 1", "what": "an adduct", "molecules": "Si₄H₁₀F⁻ + H₃O⁺ + H₂O", "free_energy_at_25_C_kJ_per_mol": {"ωB97M-V": 113.7, "PBE0-D3(BJ)": 112.7, "r²SCAN-D4": 108.9, "LC-ωPBE-D3(BJ)": 124.0, "CCSD(T)": 133.4, "ωB97M-V in C-PCM": 138.0}, "energy_without_thermal_terms_by_ωB97M-V_kJ_per_mol": 63.0, "centre": "Si2", "centre's_charge": 0.46, "centre's_neighbours": [{"atoms": "Si2–H5", "group": "H, which leaves", "length_ang": 1.506, "bond_order": 0.85, "charge": -0.19}, {"atoms": "Si2–Si1", "group": "SiH₃", "length_ang": 2.534, "bond_order": 0.73, "charge": 0.15, "angle_from_the_leaving_atom": 84}, {"atoms": "Si2–Si3", "group": "SiH₃", "length_ang": 2.344, "bond_order": 0.96, "charge": 0.34, "angle_from_the_leaving_atom": 121}, {"atoms": "Si2–Si4", "group": "SiH₃", "length_ang": 2.343, "bond_order": 0.96, "charge": 0.35, "angle_from_the_leaving_atom": 120}, {"atoms": "Si2–F6", "group": "F", "length_ang": 1.781, "bond_order": 0.34, "charge": -0.7, "hydrogen_bonds_accepted": 0, "angle_from_the_leaving_atom": 89}]}, {"point": "saddle 2", "what": "Between the two ends of its descents, Si2–H5 breaks, H19 moves from O7 to O8 and H21 moves from O8 to H5.", "unstable_mode_per_cm": "884i", "that_mode_mostly_changes": ["H5–H21", "O8–H21"], "free_energy_at_25_C_kJ_per_mol": {"ωB97M-V": 134.1, "PBE0-D3(BJ)": 125.5, "r²SCAN-D4": 113.3, "LC-ωPBE-D3(BJ)": 141.6, "CCSD(T)": 150.0, "ωB97M-V in C-PCM": 148.1}, "energy_without_thermal_terms_by_ωB97M-V_kJ_per_mol": 94.8, "centre": "Si2", "centre's_charge": 0.52, "centre's_neighbours": [{"atoms": "Si2–H5", "group": "H, which leaves", "length_ang": 1.741, "bond_order": 0.39, "charge": -0.28}, {"atoms": "Si2–Si1", "group": "SiH₃", "length_ang": 2.35, "bond_order": 0.94, "charge": 0.35, "angle_from_the_leaving_atom": 85}, {"atoms": "Si2–Si3", "group": "SiH₃", "length_ang": 2.35, "bond_order": 0.95, "charge": 0.35, "angle_from_the_leaving_atom": 87}, {"atoms": "Si2–Si4", "group": "SiH₃", "length_ang": 2.406, "bond_order": 0.84, "charge": 0.26, "angle_from_the_leaving_atom": 169}, {"atoms": "Si2–F6", "group": "F", "length_ang": 1.692, "bond_order": 0.5, "charge": -0.62, "hydrogen_bonds_accepted": 0, "angle_from_the_leaving_atom": 79}], "other_changing_bonds": [{"atoms": "H5–H21", "length_ang": 1.068, "bond_order": 0.32}, {"atoms": "O7–H19", "length_ang": 1.552, "bond_order": 0.18}, {"atoms": "O8–H19", "length_ang": 1.026, "bond_order": 0.65}, {"atoms": "O8–H21", "length_ang": 1.156, "bond_order": 0.48}], "other_imaginary_modes_counted_as_real_per_cm": ["42i"]}, {"point": "the products' complex", "molecules": "Si₄H₉F + H₂ + 2 H₂O", "free_energy_at_25_C_kJ_per_mol": {"ωB97M-V": -26.7, "PBE0-D3(BJ)": -6.6, "r²SCAN-D4": -19.7, "LC-ωPBE-D3(BJ)": -16.6, "CCSD(T)": -18.6, "ωB97M-V in C-PCM": -25.8}, "energy_without_thermal_terms_by_ωB97M-V_kJ_per_mol": -57.0, "centre": "Si2", "centre's_charge": 0.54, "centre's_neighbours": [{"atoms": "Si2–H5", "group": "H₂, which leaves", "length_ang": 3.513, "bond_order": 0, "charge": 0.01}, {"atoms": "Si2–Si1", "group": "SiH₃", "length_ang": 2.35, "bond_order": 0.97, "charge": 0.39}, {"atoms": "Si2–Si3", "group": "SiH₃", "length_ang": 2.352, "bond_order": 0.97, "charge": 0.39}, {"atoms": "Si2–Si4", "group": "SiH₃", "length_ang": 2.354, "bond_order": 0.97, "charge": 0.39}, {"atoms": "Si2–F6", "group": "F", "length_ang": 1.674, "bond_order": 0.55, "charge": -0.62, "hydrogen_bonds_accepted": 0}]}], "barrier": {"at_25_C_kJ_per_mol": {"ωB97M-V": 134.1, "PBE0-D3(BJ)": 125.5, "r²SCAN-D4": 113.3, "LC-ωPBE-D3(BJ)": 141.6, "CCSD(T)": 150.0, "ωB97M-V in C-PCM": 148.1}, "range_over_the_methods_kJ_per_mol": 36.7, "that_range_as_percent_of_ωB97M-V's_barrier": 27, "by_ωB97M-V_it_runs": "from the separate reactants to saddle 2", "its_parts_by_ωB97M-V_kJ_per_mol": {"energy_in_a_vacuum": 113.4, "the_continuum": -18.6, "zero_point_energy": -8.5, "thermal_enthalpy": 1.3, "minus_T_times_entropy": 46.5}, "the_same_rise_by_the_structures'_B3LYP-D4_kJ_per_mol": 151.4}, "rates": [{"celsius": 25, "barrier_by_ωB97M-V_kJ_per_mol": 134.1, "log10_of_the_rate_per_second_with_1_mol_per_L_of_etchant": {"ωB97M-V": -10.7, "PBE0-D3(BJ)": -9.2, "r²SCAN-D4": -7.1, "LC-ωPBE-D3(BJ)": -12.0, "CCSD(T)": -13.5, "ωB97M-V in C-PCM": -13.2}, "log10_of_the_dilute_rate_constant_from_the_separate_reactants_by_ωB97M-V_L_per_mol_s": -10.7}, {"celsius": 80, "barrier_by_ωB97M-V_kJ_per_mol": 143.1, "log10_of_the_rate_per_second_with_1_mol_per_L_of_etchant": {"ωB97M-V": -8.3, "PBE0-D3(BJ)": -7.0, "r²SCAN-D4": -5.2, "LC-ωPBE-D3(BJ)": -9.4, "CCSD(T)": -10.7, "ωB97M-V in C-PCM": -10.4}}], "another_path": {"mechanism": "direct: no adduct of the new group was found to lie on the path", "points": ["the reactants' complex", {"point": "saddle 3", "what": "Between the two ends of its descents, Si2–F6 forms, Si2–H5 breaks, H19 moves from O7 to H5 and H22 moves from O8 to O7.", "unstable_mode_per_cm": "40i", "that_mode_mostly_changes": ["H5–H19"], "free_energy_at_25_C_kJ_per_mol": {"ωB97M-V": 136.4, "PBE0-D3(BJ)": 144.3, "r²SCAN-D4": 136.9, "LC-ωPBE-D3(BJ)": 140.3, "CCSD(T)": 159.7, "ωB97M-V in C-PCM": 168.0}, "energy_without_thermal_terms_by_ωB97M-V_kJ_per_mol": 82.4, "centre": "Si2", "centre's_charge": 0.09, "centre's_neighbours": [{"atoms": "Si2–H5", "group": "H, which leaves", "length_ang": 1.517, "bond_order": 0.88, "charge": -0.19}, {"atoms": "Si2–Si1", "group": "SiH₃", "length_ang": 2.332, "bond_order": 0.99, "charge": 0.43, "angle_from_the_leaving_atom": 106}, {"atoms": "Si2–Si3", "group": "SiH₃", "length_ang": 2.331, "bond_order": 0.99, "charge": 0.42, "angle_from_the_leaving_atom": 106}, {"atoms": "Si2–Si4", "group": "SiH₃", "length_ang": 2.329, "bond_order": 0.99, "charge": 0.43, "angle_from_the_leaving_atom": 106}, {"atoms": "Si2–F6", "group": "F", "length_ang": 2.38, "bond_order": 0.09, "charge": -0.81, "hydrogen_bonds_accepted": 0, "angle_from_the_leaving_atom": 178}], "other_changing_bonds": [{"atoms": "H5–H19", "length_ang": 2.585, "bond_order": 0}, {"atoms": "O7–H22", "length_ang": 1.295, "bond_order": 0.34}, {"atoms": "O8–H22", "length_ang": 1.137, "bond_order": 0.49}]}, "the products' complex"], "barrier_at_25_C_kJ_per_mol": {"ωB97M-V": 136.4, "PBE0-D3(BJ)": 144.3, "r²SCAN-D4": 136.9, "LC-ωPBE-D3(BJ)": 140.3, "CCSD(T)": 159.7, "ωB97M-V in C-PCM": 168.0}}, "net_reaction": {"about": "That bond's reaction with the neutral reagent, between separate molecules in the continuum with no explicit water, each at 1 mol/L but for water, which is pure. Against eight measured equilibria, ωB97M-V's net reactions are 28 kJ/mol (109%) too favourable for the four in which HF replaces a borate's OH, and 6 (47%) off on average for the rest. Against the NBS tables (Wagman et al., J. Phys. Chem. Ref. Data 11, Suppl. 2, 1982), ωB97M-V in SMD hydrates a lone HF 14 kJ/mol (43%) too weakly, and a water 4 kJ/mol (16%) too strongly, which by itself makes the side with HF too high.", "smiles": "F + [SiH3][SiH]([SiH3])[SiH3] >> F[Si]([SiH3])([SiH3])[SiH3] + [H][H]", "free_energy_at_25_C_kJ_per_mol": {"ωB97M-V": -65.8, "PBE0-D3(BJ)": -56.1, "r²SCAN-D4": -70.6, "LC-ωPBE-D3(BJ)": -60.0, "CCSD(T)": -62.2, "ωB97M-V in C-PCM": -70.2}, "energy_without_thermal_terms_by_ωB97M-V_kJ_per_mol": -60.6}, "starts_in_the_search": 8908, "series": ["Si–H, with H or SiH₃ on the centre, in which what changes is the number of SiH₃ groups on the centre", "Si–H, with OH or SiH₃ on the centre, in which what changes is the number of SiH₃ groups on the centre", "Si–H, with F or SiH₃ on the centre, in which what changes is the number of SiH₃ groups on the centre", "Si–H, with SiH₃ or GeH₃ on the centre, in which what changes is the number of GeH₃ groups on the centre", "M–H with three M′H₃ groups, in which what changes is the elements M and M′", "Si–H, with SiH₃ or OSiH₃ on the centre, in which what changes is the number of OSiH₃ groups on the centre", "Si(SiH₃)₃–H with each etchant"], "structures_ang": {"the separate cluster": ["Si -0.854 -2.035 -0.219", "Si -0.554 0.232 0.304", "Si -0.176 1.452 -1.663", "Si 1.281 0.477 1.745", "H 0.366 -2.557 -0.890", "H -1.093 -2.835 1.012", "H -2.010 -2.222 -1.136", "H -1.780 0.748 0.977", "H 1.048 0.942 -2.337", "H 0.017 2.896 -1.365", "H -1.322 1.314 -2.602", "H 1.491 1.907 2.096", "H 1.077 -0.292 3.001", "H 2.510 -0.028 1.078"], "the reactants' complex": ["Si 2.070 -1.683 -1.976", "Si 0.660 -0.585 -0.456", "Si 0.957 -1.490 1.689", "Si -1.576 -0.866 -1.107", "H 0.991 0.867 -0.445", "F 1.102 2.023 2.601", "O -1.382 2.933 -0.660", "O -1.234 1.951 1.858", "H 3.497 -1.529 -1.587", "H 1.745 -3.134 -2.001", "H 1.898 -1.140 -3.350", "H 0.826 -2.970 1.609", "H 2.303 -1.168 2.230", "H -0.074 -0.985 2.632", "H -1.848 -0.187 -2.402", "H -1.870 -2.315 -1.265", "H -2.498 -0.312 -0.080", "H -0.640 2.623 -1.204", "H -2.175 2.687 -1.162", "H -1.318 2.260 0.917", "H -1.589 1.047 1.871", "H 0.156 1.973 2.287"], "saddle 1": ["Si 1.932 -0.795 -0.275", "Si 0.127 0.951 -0.466", "Si -0.255 0.667 1.831", "Si 1.720 2.555 -1.057", "H -0.420 0.006 -1.495", "F -1.324 1.979 -0.720", "O -1.380 -2.739 0.105", "O -2.930 -0.992 -0.639", "H 2.802 -0.981 -1.488", "H 1.249 -2.147 -0.185", "H 2.909 -0.864 0.866", "H -1.444 1.373 2.396", "H 0.935 1.159 2.582", "H -0.413 -0.773 2.189", "H 2.779 2.608 -0.007", "H 2.399 2.184 -2.332", "H 1.217 3.950 -1.237", "H -3.502 -0.701 0.092", "H -0.446 -2.487 -0.087", "H -1.443 -2.830 1.075", "H -2.445 -0.196 -0.927", "H -2.067 -1.928 -0.218"], "intermediate 1": ["Si -1.535 -0.167 -1.046", "Si -0.245 0.818 0.900", "Si 1.388 1.517 -0.629", "Si -2.062 2.252 1.266", "H -0.269 -0.589 1.436", "F 0.668 1.324 2.343", "O 1.473 -2.524 -1.285", "O 1.655 -2.405 1.131", "H -0.775 -1.246 -1.794", "H -2.011 0.695 -2.182", "H -2.774 -0.916 -0.638", "H 2.518 2.312 -0.062", "H 0.752 2.358 -1.683", "H 2.004 0.353 -1.331", "H -1.916 3.226 2.388", "H -2.317 3.048 0.031", "H -3.308 1.477 1.537", "H 2.180 -1.973 -1.672", "H 1.564 -2.483 -0.146", "H 0.624 -2.086 -1.531", "H 0.991 -1.743 1.423", "H 1.396 -3.247 1.546"], "saddle 2": ["Si -1.842 -0.619 -0.585", "Si -0.583 0.721 0.879", "Si 1.353 1.487 -0.210", "Si -1.904 2.733 0.866", "H 0.291 -0.745 1.225", "F -0.713 0.651 2.564", "O 1.875 -2.470 -1.772", "O 1.749 -2.369 0.801", "H -0.970 -1.538 -1.372", "H -2.663 0.171 -1.546", "H -2.786 -1.475 0.190", "H 2.354 1.959 0.791", "H 1.076 2.635 -1.120", "H 2.008 0.413 -1.009", "H -1.304 3.866 1.639", "H -2.088 3.244 -0.527", "H -3.283 2.560 1.420", "H 2.306 -1.649 -2.064", "H 1.795 -2.436 -0.222", "H 0.970 -2.406 -2.121", "H 0.991 -1.532 1.043", "H 1.367 -3.203 1.130"], "the products' complex": ["Si 1.714 -0.752 0.901", "Si 0.621 1.142 0.038", "Si -1.705 1.191 0.381", "Si 1.256 1.692 -2.161", "H 0.001 0.914 3.488", "F 1.191 2.419 0.959", "O -1.567 -2.928 -0.084", "O -0.327 -0.905 -1.467", "H 2.642 -0.355 1.996", "H 0.741 -1.728 1.456", "H 2.513 -1.430 -0.153", "H -2.428 1.444 -0.893", "H -2.198 -0.087 0.957", "H -2.045 2.287 1.330", "H 2.176 2.863 -2.149", "H 0.071 2.046 -2.987", "H 1.959 0.557 -2.815", "H 0.308 -1.346 -2.051", "H -1.242 -2.859 0.828", "H -0.371 0.252 3.430", "H -0.787 -1.640 -0.992", "H -2.523 -2.778 -0.012"], "saddle 3": ["Si -0.344 -3.382 -0.539", "Si -0.429 -1.073 -0.219", "Si 0.452 -0.427 1.840", "Si 0.467 0.103 -2.018", "H -1.899 -0.701 -0.179", "F 1.895 -1.581 -0.287", "O -1.701 2.615 0.575", "O 0.650 3.166 0.293", "H -1.700 -4.008 -0.625", "H 0.355 -4.065 0.583", "H 0.356 -3.737 -1.802", "H 1.027 -1.582 2.581", "H 1.512 0.608 1.700", "H -0.580 0.169 2.747", "H -0.559 0.879 -2.785", "H 1.455 1.125 -1.554", "H 1.154 -0.765 -3.008", "H 1.066 2.563 -0.357", "H -1.980 1.876 0.005", "H -1.876 2.322 1.488", "H 1.120 3.020 1.137", "H -0.441 2.875 0.427"]}, "run_times": ["search by a learned potential (OrbMol-v2) plus a model of solvation, 4 runs (8 to 22 atoms): 19 to 1,086 s each on 16 vCPUs (AMD EPYC).", "convergence of saddles, with the descents to their ends, by B3LYP-D4 in C-PCM water, in PySCF, 3 runs (22 atoms): 530 to 991 s each on 8 vCPUs (AMD EPYC, Intel Xeon).", "relaxation of the lowest candidates by B3LYP-D4 in C-PCM water, in PySCF, 3 runs (22 atoms): 241 to 465 s each on 8 vCPUs (AMD EPYC, Intel Xeon).", "vibrations by B3LYP-D4 in C-PCM water, in PySCF, 8 runs (14 to 22 atoms): 98 to 492 s each on 16 vCPUs (AMD EPYC).", "relaxation of the lowest candidates by B3LYP-D4 in C-PCM water, in PySCF, 5 runs (2 to 14 atoms): 12 to 59 s each on 4 vCPUs (AMD EPYC).", "vibrations by B3LYP-D4 in C-PCM water, in PySCF, 3 runs (2 to 8 atoms): 4 to 36 s each on 4 vCPUs (AMD EPYC).", "search by a learned potential (OrbMol-v2) plus a model of solvation, 2 runs (2 atoms): 11 to 13 s each on 4 vCPUs (AMD EPYC).", "def2-TZVPD single points in PySCF, in four functionals in SMD water, and in ωB97M-V also in C-PCM and a vacuum, 11 runs (2 to 22 atoms): 5 to 431 s each on 4 vCPUs (AMD EPYC)."]}